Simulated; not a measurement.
{"formula": "MnPd5Ge", "space_group": "P4/mmm", "property": "altermagnetism and spin splitting", "method": {"name": "r²SCAN", "program": "dft", "known_error": "Its classing of a given order agreed with a second analysis for all 137 antiferromagnets in our tests, so it is as sure as the calculated order and structure."}, "notes": ["In the calculated order, spins are parallel out to 5.62 Å, and opposed in half of the Mn–Mn pairs at 6.88 Å and in 1/3 at 7.94 Å. The real crystal's pattern can be another.", "The remaining notes are on the crystal's structure and ground state.", "r²SCAN can give a metal moments that are too large, or that the real one lacks, and can choose the wrong order."], "structure": {"cell": {"a": 3.972, "c": 6.875}, "sites": [["Mn", "1a", 0, 0, 0], ["Pd", "1c", 0.5, 0.5, 0], ["Pd", "4i", 0, 0.5, 0.2826], ["Ge", "1d", 0.5, 0.5, 0.5]], "relaxed_in": "r²SCAN", "starting_structure": "a calculated one from the Alexandria database"}, "values": {"is_altermagnet": false, "largest_spin_moment_within_a_sphere_μB": 4.21}, "ground_state": {"method": "r²SCAN", "program": "dft", "energy_above_hull_meV_per_atom": 3, "magnetic_order": "antiferromagnetic"}, "notes_on_the_results": {"notes": ["It isn't an altermagnet, since a translation takes one spin's atoms to the other's, which makes the two spins' bands the same at every k-point. None of the orders that were searched is one."]}}